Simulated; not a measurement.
{"formula": "CsPbAlTe3", "space_group": "Cmcm", "property": "orbital make-up of the electronic states", "method": {"name": "r²SCAN+rVV10, with Löwdin's projections of the states", "program": "our DFT code", "known_error": "In our tests on 61 crystals, our DFT code and VASP agreed within 0.05 eV on a centre and 1 point on a share nine times in ten, but another choice of orbitals often changes a share by 10 to 60% of itself, and typically moves a centre by 0.1 eV, or by 0.3 for an early metal's d and 0.7 for a metal's p."}, "notes": ["Our DFT code projects the states on free atoms' orbitals, made orthogonal by Löwdin's method, and our own script averages over energy, so counts and shares are approximate.", "A shell's centre is the mean energy of the middle 80% of its filled states, over all its element's atoms, and its marks are the means around their 10% and 90% points. Its count includes its share of the bonds, so a formally empty shell has one too.", "Energies are from the valence-band top, and states are counted down to −17 eV. A shell may have gaps between its marks, so its centre is a mean and needn't be a level. Weight in a distant band can pull a mark far out, and the centre too.", "The shares of the highest filled and the lowest empty state are means over any states that are degenerate with them. Those within 0.3 eV can differ, since a flatter band nearby can outweigh that state.", "The rest of the states lies in shells that aren't named, such as most elements' outer s, or in no orbital, as between the atoms. At the lowest empty state it is so large that the named shells are a poor description. Most metals' empty p shells aren't projected on, so their neighbours' counts and shares take in part of that weight.", "The empty d shell of Cs isn't projected on, so the other atoms' shares take in part of that weight.", "These states are calculated without spin–orbit coupling, which would split Cs 5p, Pb 6p and Te 5p.", "The remaining notes are on the crystal's structure and ground state.", "Without spin–orbit coupling, the gap in r²SCAN+rVV10 of a compound of Pb, Bi or Po can be far wider than the real one, as it is in PbTe and Bi₂Te₃.", "With spin–orbit coupling a gap in r²SCAN+rVV10 is usually too narrow, so it needn't be nearer the real one than the gap without."], "values": {"filled_shells": {"Cs 5p": {"electrons_per_atom": 6.0, "centre_eV": -8.83, "lower_mark_eV": -9.0, "upper_mark_eV": -8.7}, "Pb 6s": {"electrons_per_atom": 2.0, "centre_eV": -7.23, "lower_mark_eV": -10.0, "upper_mark_eV": -1.2}, "Pb 6p": {"electrons_per_atom": 1.8, "centre_eV": null, "lower_mark_eV": null, "upper_mark_eV": -1.4}, "Al 3p": {"electrons_per_atom": 1.8, "centre_eV": null, "lower_mark_eV": null, "upper_mark_eV": -1.8}, "Te 5s": {"electrons_per_atom": 1.7, "centre_eV": -10.71, "lower_mark_eV": -11.8, "upper_mark_eV": -7.0}, "Te 5p": {"electrons_per_atom": 4.6, "centre_eV": -2.07, "lower_mark_eV": -4.6, "upper_mark_eV": -0.7}}, "shares_within_0.3_eV_of_the_valence_band_top_percent": {"Te 5p": 80, "Pb 6s": 14, "Al 3p": 2, "Pb 6p": 1, "the rest": 3}, "shares_within_0.3_eV_of_the_conduction_band_bottom_percent": {"Pb 6p": 45, "Te 5p": 9, "Al 3p": 9, "Te 5s": 2, "the rest": 34}, "shares_of_the_highest_filled_state_percent": {"Te 5p": 81, "Pb 6s": 16, "Al 3p": 2, "the rest": 2}, "shares_of_the_lowest_empty_state_percent": {"Pb 6p": 37, "Al 3p": 13, "Te 5p": 9, "the rest": 41}}, "structure": {"cell": {"a": 4.449, "b": 16.846, "c": 12.269}, "sites": [["Cs", "4c", 0, 0.2655, 0.25], ["Pb", "4a", 0, 0, 0], ["Al", "4c", 0, 0.5507, 0.25], ["Te", "4c", 0, 0.9522, 0.25], ["Te", "8f", 0, 0.3697, 0.5696]], "relaxed_in": "r²SCAN+rVV10", "starting_structure": "a calculated one from the Open Quantum Materials Database"}, "ground_state": {"method": "r²SCAN+rVV10", "program": "our DFT code", "energy_above_hull_meV_per_atom": 36, "magnetic_order": "none"}, "notes_on_the_results": {"notes": ["Part of Pb 6p lies far down, among the s bands, which pull its lower mark down to −10.4 eV, and can pull its centre too, which comes out at −3.38 eV, so neither is given as a value.", "Part of Al 3p lies far down, among the s bands, which pull its lower mark down to −11.1 eV, and can pull its centre too, which comes out at −5.05 eV, so neither is given as a value.", "The highest energy at which Cs 5p holds most of the states is −8.68 eV, and the next band begins 0.25 eV above that."]}, "run_times": {"this_property": ["Our DFT code, r²SCAN+rVV10 single point with density of states (12 atoms, 108 k-points, 845-point k-mesh for the density of states): 64 s on 16 vCPUs (Intel Xeon)."]}}